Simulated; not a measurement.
{"formula": "AgInTe2", "space_group": "Pna2_1", "property": "large polarons", "method": {"name": "r²SCAN+rVV10, by Fröhlich's model and Feynman's solution of it, from the band masses, the Born charges and the vibrations at Γ, with the response to a field in r²SCAN", "program": "dft", "known_error": "In our tests on six simple semiconductors and halides, the electrons' coupling lay within 20% of the value that follows from measurements in five (listed by Devreese, arXiv:cond-mat/0004497) and was half of it in CuCl (whose measured phonon we took from memory), and holes, edges of d or f bands and compounds of Pb, Bi or Po weren't tested."}, "notes": ["Spin–orbit coupling is left out. Where an edge is made of the levels of In or Te, other than s levels, it can change that carrier's mass severalfold, and the other values change with the mass.", "Masses are in electron masses, at the polar phonons' energy from each band edge, and α is the Fröhlich coupling. The model leaves out short-range forces, which can trap a carrier whatever its α.", "The remaining notes are on the crystal's structure and ground state.", "r²SCAN+rVV10 puts Cu's and Ag's filled d levels too high, so such a compound's gap is typically 0.6 to 1.1 eV too narrow, and can close.", "With spin–orbit coupling a gap in r²SCAN+rVV10 is usually too narrow, so it needn't be nearer the real one than the gap without."], "caution": "Some of these results are doubtful; see the notes after them.", "values": {"electron_frohlich_coupling": 0.15, "electron_polaron_binding_meV": 3.0, "electron_polaron_mass_m_e": 0.074, "hole_frohlich_coupling": 0.365, "hole_polaron_binding_meV": 7.3, "hole_polaron_mass_m_e": 0.41, "mean_longitudinal_polar_phonon_meV": 20}, "structure": {"cell": {"a": 7.846, "b": 9.11, "c": 7.488}, "sites": [["Ag", "4a", 0.0906, 0.1233, 0], ["In", "4a", 0.0777, 0.626, 0.0045], ["Te", "4a", 0.0786, 0.6299, 0.629], ["Te", "4a", 0.0852, 0.1206, 0.6298]], "relaxed_in": "r²SCAN+rVV10", "starting_structure": "a guess, made by putting other elements into another crystal's structure, and relaxing or resizing it with learned potentials"}, "ground_state": {"method": "r²SCAN+rVV10", "program": "dft", "energy_above_hull_meV_per_atom": 6, "magnetic_order": "none"}, "notes_on_the_results": {"notes": ["ε∞ is 9.12 and ε₀ is 11.3, and 1/ε∞ − 1/ε₀, as a mean over directions, is 0.0213. The longitudinal polar modes that screen most lie between 17 and 22 meV.", "Electrons, at Γ: the conductivity mass is 0.072, and α uses ⟨√m⟩² = 0.070. Summed over the polar modes, α is 0.15, and with a mean phonon of 20 meV the length √(ħ/2mω) is 52.6 Å. The polaron is bound by 3.0 meV, and its mass is 0.074.", "Holes, at Γ: the conductivity mass is 0.37, and α uses ⟨√m⟩² = 0.42. Summed over the polar modes, α is 0.37, and with a mean phonon of 20 meV the length √(ħ/2mω) is 21.3 Å. The polaron is bound by 7.3 meV, and its mass is 0.41. With the band's anisotropy, the coupling adds to the polaron's mass, to first order, as α = 0.57 would in a round band. By direction and band, the masses run from about 0.069 to 1.2 or more, so one mass stands for them only roughly.", "Each band within 0.12 eV of an edge is calculated out to 0.4 Å⁻¹ from it, and interpolated smoothly between the calculated directions. The conductivity mass is from the carriers' mean squared speed in those bands, by Boltzmann's weights. Their kT is set to two fifths of the phonons' energy, so that a parabolic band's current would be carried at that energy.", "For the coupling and the range of masses, a band is taken as a parabola in each direction, which understates α and the polaron's mass where it flattens further out. Where it doesn't reach the phonons' energy, the parabola is fitted where it comes nearest to that, and is rough. In the coupling, a split-off band counts by its Boltzmann factor at 300 K, or is left out if it's over 0.04 eV away and flat in some direction. A polaron's mass is the conductivity mass times the factor that Feynman's whole solution gives for the ellipsoid that best fits its band.", "With so narrow a calculated gap, ε∞ and a light band's mass can be far off, and the polarons' values with them.", "The remaining notes are on the crystal's structure and ground state.", "The crystal lies 6 meV per atom above another structure of this formula, a measured one (COD 1509412) in space group I-42d."]}, "run_times": {"this_property": ["r²SCAN+rVV10 finite-difference Γ-point phonons with their ground state (16 atoms, 72 k-points): 11 min on 16 vCPUs (Intel Xeon).", "r²SCAN DFPT permittivity and Born charges with their ground state (16 atoms, 72 k-points, further k-points of its own for the field's response): 4.2 min on 16 vCPUs (Intel Xeon).", "r²SCAN+rVV10 single point with band energies (16 atoms, 54 k-points, bands at 56 k-points): 58 s on 16 vCPUs (Intel Xeon).", "Together these used 4.3 vCPU-hours."]}}